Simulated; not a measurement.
{"formula": "Cu3NbTe2Se2", "space_group": "Cmm2", "property": "phonon spectrum", "method": {"name": "harmonic phonons by finite displacements in r²SCAN+rVV10", "program": "The DFT code for the forces and phonopy 4.13 for the interpolation, with our own scripts for the force constants and sums", "known_error": "In our tests of r²SCAN on insulators without moments, the highest optical frequency at Γ, without any longitudinal shift, was typically 1.3% from the measured one (91 crystals) and the entropy at 298 K 1.2% (62), with nine in ten within about 6 and 4%, but one soft polar mode was 30% too low."}, "notes": ["The force constants are from frozen waves at 6 distinct wavevectors, on a superlattice that is at least 11 Å across.", "The LO–TO splitting is from Born charges and ε∞ found by perturbation theory with r²SCAN.", "The optical frequencies at Γ are without the shift of the longitudinal modes.", "The sums over the modes are given whether or not the crystal survives to each temperature, and leave out anharmonicity and thermal expansion.", "An instability between the calculated wavevectors could be missed, as could a weak one to a uniform strain.", "The Debye temperature is that of a Debye spectrum with the same mean frequency, and can lie far from the usual one, which rests on the sound waves.", "The dispersion's lines are in the reciprocal axes of the conventional cell, and run from Γ up to the wave that doubles the primitive cell. A point with * is interpolated, which is least sure for the lowest branches, and can make a real mode imaginary. At ζ = 0 the longitudinal modes have their shift for that direction.", "Wavevectors q are in the reciprocal axes of the conventional cell.", "The values leave out spin–orbit coupling.", "The remaining notes are on the crystal's structure and ground state.", "r²SCAN+rVV10 puts Cu's and Ag's filled d levels too high, so such a compound's gap is typically 0.6 to 1.1 eV too narrow, and can close."], "values": {"has_imaginary_modes": false, "highest_frequency_cm-1": 314, "optical_frequencies_at_gamma_cm-1": [67, 70, 73, 118, 121, 121, 140, 143, 144, 148, 153, 167, 173, 174, 179, 185, 189, 207, 272, 297, 309], "highest_longitudinal_frequency_at_gamma_cm-1": 312, "frequencies_at_zone_boundary_cm-1": {"q = (1, 0, 1/2)": [37, 39, 42, 76, 81, 86, 94, 94, 136, 143, 143, 156, 156, 163, 169, 170, 180, 181, 184, 187, 215, 277, 303, 314], "q = (1, 0, 0)": [38, 60, 61, 70, 76, 82, 97, 122, 128, 128, 136, 144, 156, 167, 168, 174, 176, 180, 181, 187, 212, 274, 301, 309], "q = (1/2, 1/2, 0)": [39, 43, 64, 64, 73, 79, 114, 119, 122, 130, 140, 140, 146, 163, 168, 175, 177, 180, 182, 184, 210, 272, 297, 309], "q = (0, 0, 1/2)": [39, 39, 59, 68, 72, 78, 112, 117, 124, 137, 138, 142, 143, 167, 167, 176, 177, 179, 180, 187, 211, 272, 298, 308], "q = (1/2, 1/2, 1/2)": [39, 63, 65, 65, 78, 81, 95, 120, 126, 130, 137, 143, 161, 163, 165, 176, 177, 179, 184, 186, 212, 274, 298, 311]}, "dispersion_cm-1": {"(ζ, 0, 0)": {"ζ = 0": [0, 0, 0, 67, 70, 73, 119, 121, 121, 140, 143, 143, 148, 153, 167, 173, 175, 179, 185, 189, 207, 274, 297, 309], "ζ = 1/4*": [18, 21, 37, 70, 70, 72, 119, 121, 121, 134, 141, 143, 151, 154, 168, 174, 175, 180, 184, 187, 207, 274, 297, 309], "ζ = 1/2*": [36, 38, 63, 68, 72, 72, 116, 118, 126, 126, 137, 142, 153, 158, 168, 175, 177, 182, 183, 183, 208, 273, 298, 308], "ζ = 3/4*": [42, 52, 65, 69, 75, 76, 106, 118, 127, 128, 136, 143, 155, 164, 168, 175, 178, 180, 181, 186, 211, 273, 299, 309], "ζ = 1": [38, 60, 61, 70, 76, 82, 97, 122, 128, 128, 136, 144, 156, 167, 168, 174, 176, 180, 181, 187, 212, 274, 301, 309]}, "(0, ζ, 0)": {"ζ = 0": [0, 0, 0, 67, 70, 73, 118, 121, 122, 140, 143, 143, 148, 153, 167, 173, 175, 179, 185, 189, 207, 272, 297, 312], "ζ = 1/4*": [20, 21, 33, 67, 69, 74, 117, 121, 124, 138, 139, 142, 153, 154, 168, 173, 175, 178, 184, 188, 208, 272, 297, 312], "ζ = 1/2*": [39, 39, 59, 62, 68, 76, 112, 122, 125, 134, 135, 142, 154, 160, 169, 174, 175, 178, 183, 188, 210, 273, 298, 310], "ζ = 3/4*": [42, 53, 59, 71, 71, 78, 103, 123, 125, 132, 135, 143, 155, 165, 168, 174, 176, 179, 182, 187, 212, 273, 300, 309], "ζ = 1": [38, 60, 61, 70, 76, 82, 97, 122, 128, 128, 136, 144, 156, 167, 168, 174, 176, 180, 181, 187, 212, 274, 301, 309]}, "(0, 0, ζ)": {"ζ = 0": [0, 0, 0, 67, 70, 73, 118, 121, 122, 140, 143, 143, 148, 153, 167, 173, 175, 179, 185, 189, 207, 272, 300, 309], "ζ = 1/8*": [13, 14, 25, 66, 72, 72, 118, 122, 122, 140, 140, 143, 147, 156, 167, 173, 175, 179, 184, 188, 207, 272, 300, 309], "ζ = 1/4*": [25, 26, 48, 64, 71, 74, 118, 120, 122, 138, 139, 143, 145, 161, 167, 174, 176, 179, 183, 188, 209, 272, 299, 309], "ζ = 3/8*": [35, 35, 61, 65, 69, 77, 115, 117, 123, 137, 138, 142, 144, 165, 167, 175, 176, 179, 181, 187, 210, 272, 298, 308], "ζ = 1/2": [39, 39, 59, 68, 72, 78, 112, 117, 124, 137, 138, 142, 143, 167, 167, 176, 177, 179, 180, 187, 211, 272, 298, 308]}}, "density_of_states": {"bin_width_cm-1": 20, "percent_of_modes": [0, 2, 9, 13, 2, 7, 13, 10, 20, 9, 4, 0, 0, 4, 4, 5]}, "mean_frequency_cm-1": 150, "mean_frequency_by_element_cm-1": {"Cu": 138, "Nb": 221, "Te": 122, "Se": 161}, "debye_temperature_of_the_mean_frequency_K": 288, "widest_gap_cm-1": 57, "branch_groups": [{"branches": 6, "range_cm-1": [0, 86], "kinetic_energy_percent": {"Te": 37, "Cu": 36, "Se": 20}}, {"branches": 14, "range_cm-1": [94, 189], "kinetic_energy_percent": {"Cu": 47, "Se": 26, "Te": 22}}, {"branches": 1, "range_cm-1": [207, 215], "kinetic_energy_percent": {"Te": 40, "Se": 37, "Cu": 16}}, {"branches": 1, "range_cm-1": [272, 277], "kinetic_energy_percent": {"Nb": 68, "Te": 27}}, {"branches": 2, "range_cm-1": [297, 314], "kinetic_energy_percent": {"Nb": 56, "Se": 38}}], "zero_point_energy_meV_per_atom": 27.9, "vibrational_free_energy_meV_per_atom": {"50 K": 27, "100 K": 22, "200 K": 0, "298 K": -33, "600 K": -179, "1000 K": -431}, "vibrational_entropy_J_per_K_mol_atoms": {"50 K": 5.0, "100 K": 14.0, "200 K": 27.9, "298 K": 37.1, "600 K": 54.0, "1000 K": 66.7}, "isochoric_heat_capacity_J_per_K_mol_atoms": {"50 K": 8.7, "100 K": 17.0, "200 K": 22.3, "298 K": 23.7, "600 K": 24.6, "1000 K": 24.8}, "isochoric_specific_heat_at_298_K_J_per_g_K": 0.272, "mean_on_site_force_constant_N_per_m": {"Cu": 81, "Nb": 314, "Te": 142, "Se": 145}, "rms_displacement_along_one_axis_at_298_K_Å": {"Cu": 0.116, "Nb": 0.081, "Te": 0.1, "Se": 0.1}, "rms_displacement_along_one_axis_at_0_K_Å": {"Cu": 0.049, "Nb": 0.035, "Te": 0.038, "Se": 0.042}, "rms_displacement_by_axis_at_298_K_Å": {"Cu": {"a": 0.114, "b": 0.119, "c": 0.117}, "Nb": {"a": 0.079, "b": 0.083, "c": 0.082}, "Te": {"a": 0.091, "b": 0.107, "c": 0.102}, "Se": {"a": 0.105, "b": 0.096, "c": 0.1}}}, "structure": {"cell": {"a": 8.076, "b": 8.251, "c": 5.742}, "sites": [["Cu", "2a", 0, 0, 0], ["Cu", "4c", 0.25, 0.25, 0.4865], ["Nb", "2a", 0, 0, 0.4936], ["Te", "4d", 0.2685, 0, 0.7588], ["Se", "4e", 0, 0.2421, 0.2472]], "relaxed_in": "r²SCAN+rVV10", "starting_structure": "a calculated one from the Materials Project"}, "ground_state": {"method": "r²SCAN+rVV10", "program": "dft", "energy_above_hull_meV_per_atom": 2, "magnetic_order": "none"}, "notes_on_the_results": {"notes": ["The zone's boundary is listed only where a wave doubles the cell. The softest mode there has 55% of its kinetic energy on Te and 36% on Cu. Cu moves furthest."]}, "run_times": {"this_property": ["r²SCAN+rVV10 single point, 15 runs (8 atoms, 128 k-points): 21 to 37 s each on 4 vCPUs (AMD EPYC), summing to 7.4 min.", "r²SCAN+rVV10 single point, 49 runs (16 atoms): from 12 s to 26 s (both of those: 64 k-points) on 16 vCPUs, summing to 14 min.", "r²SCAN DFPT permittivity and Born charges with their ground state (8 atoms, 96 k-points, further k-points of its own for the field's response): 31 s on 16 vCPUs (AMD EPYC).", "phonopy, phonon spectrum and thermal properties from given force constants (8 atoms): 2 s on 4 vCPUs (AMD EPYC).", "phonopy, phonon density of states from given force constants (8 atoms): 2 s on 4 vCPUs (AMD EPYC).", "phonopy, phonon dispersion from given force constants (8 atoms): 1 s on 4 vCPUs (AMD EPYC).", "Together these used 4.5 vCPU-hours."]}}